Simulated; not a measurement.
{"material": "amorphous Si₄₀Al₃₀P₃₀ oxide", "nominal_atomic_percent": {"Al": 10.0, "O": 66.67, "P": 10.0, "Si": 13.33}, "how_its_cells_were_made": "The learned potential PET-MAD-S 1.6 cooled 6 melts of about 100 atoms (starting temperature 3900 to 4400 K) at 87 to 96 K/ps, with its pressure corrected to DFT's, to 45% of their starting temperature, and then to 300 K in a few ps. VASP, in r²SCAN+rVV10 without spin, then relaxed each glass's atoms and volume at 0 K. Springs kept the hot anions from pairing. So fast a quench leaves more disorder than a real glass has, and the composition may really crystallise or unmix.", "cell": "Number 4 of 6. One cell's values scatter about the glass's.", "atoms_in_the_cell": {"Al": 10, "O": 66, "P": 10, "Si": 13}, "structure": {"method": "A learned potential's quench, last relaxed in r²SCAN+rVV10 by our DFT code.", "cubic_cell_side_angstrom": 10.979, "positions_angstrom": {"Al": [[9.06, 3.84, 5.42], [8.17, 6.5, 1.5], [10.17, 8.47, 8.38], [3.46, 3.18, 0.81], [8.15, 10.39, 9.28], [9.83, 0.88, 7.3], [6.13, 7.43, 7.11], [4.39, 9.81, 2.77], [2.94, 4.71, 7.47], [0.61, 4.46, 1.01]], "O": [[9.24, 1.44, 1.95], [6.47, 6.6, 1.77], [2.4, 4.75, 0.67], [1.8, 7.51, 0.45], [6.45, 10.55, 8.97], [7.74, 9.13, 4.31], [9.15, 4.14, 9.18], [8.86, 5.04, 2.12], [2.15, 10.19, 0.12], [5.92, 6.19, 5.86], [5.03, 4.83, 4.02], [0.32, 8.92, 9.66], [5.25, 9.95, 4.22], [6.9, 0.4, 5.62], [8.55, 2.08, 7.82], [7.67, 3.56, 0.22], [8.45, 8.6, 9.41], [4.12, 7.15, 4.45], [2.05, 3.31, 6.87], [0.45, 1.06, 3.43], [2.53, 8.48, 6.83], [0.49, 2.79, 1.37], [1.58, 7.43, 4.71], [6.3, 3.56, 2.33], [10.08, 9.85, 3.48], [8.26, 6.46, 10.69], [6.46, 8.95, 6.47], [10.05, 3.31, 3.51], [6.79, 3.64, 8.74], [2.83, 1.67, 0.08], [10.87, 8.38, 6.75], [4.12, 10.57, 7.91], [8.58, 0.31, 10.64], [4.96, 8.79, 1.53], [1.16, 10.03, 5.1], [5.73, 2.6, 6.65], [10.63, 3.41, 6.13], [2.9, 8.45, 9.31], [2.38, 6.29, 8.13], [5.11, 3.22, 0.21], [4.24, 4.07, 8.38], [0.28, 5.3, 2.57], [7.13, 6.77, 8.4], [10.9, 5.29, 10.69], [3.53, 5.29, 5.92], [6.27, 7.94, 10.43], [10.07, 6.67, 8.55], [4.27, 6.51, 0.4], [8.28, 4.44, 6.9], [5.33, 2.1, 4.24], [9.45, 10.36, 8.11], [3.63, 3.18, 2.52], [3.74, 0.17, 1.82], [7.8, 2.78, 4.93], [4.48, 10.79, 10.44], [10.03, 0.57, 5.62], [2.67, 6.45, 2.63], [0.51, 4.36, 8.32], [5.11, 1.66, 9.01], [2.89, 8.91, 3.2], [7.86, 10.24, 1.98], [4.56, 7.43, 7.84], [0.28, 1.81, 7.91], [6.66, 1.42, 1.13], [9.51, 5.37, 4.54], [8.94, 7.85, 2.24]], "P": [[6.5, 2.99, 0.88], [8.21, 3.55, 8.13], [4.68, 5.8, 5.11], [3.29, 0.24, 0.38], [7.54, 7.38, 9.73], [5.02, 0.11, 8.92], [0.59, 3.17, 7.29], [9.93, 4.86, 3.17], [2.76, 7.52, 3.73], [3.09, 7.65, 8.01]], "Si": [[6.51, 1.94, 5.36], [10.59, 2.07, 2.5], [8.11, 0.62, 1.14], [2.79, 6.35, 0.96], [1.18, 8.63, 5.89], [1.69, 8.76, 10.38], [5.01, 3.33, 3.29], [8.66, 9.23, 2.99], [5.4, 3.01, 8.15], [10.36, 5.27, 9.2], [6.55, 9.85, 5.15], [10.88, 10.88, 4.45], [5.51, 7.48, 0.87]]}}, "density": {"method": "The volume that VASP's r²SCAN+rVV10 gave after the learned potential's quench.", "known_error": "It was 4% from the measured density (root mean square) in 45 oxide glasses and dense films.", "g_per_cm3": 2.51}, "thermal_conductivity": {"method": "Calculated by the harmonic theory of Allen and Feldman, in r²SCAN+rVV10 without spin, by our plane-wave PAW DFT code. That relaxed the cell's atoms again at its volume, to 0.003 eV/Å, and found its force constants by perturbation theory, at 500 eV and Γ. They were interpolated to 4×4×4 wavevectors, with the long-ranged forces of the Born charges. A mode's diffusivity sums its couplings to the others by the heat flux, and we gave that sum's delta function a Gaussian's standard deviation of 1.5 meV, which is four spacings of the lower half of the modes. The modes have Bose–Einstein statistics, and the structure is frozen at every temperature. Anharmonicity, the long free paths of sound waves, any electrons' heat and a film's interfaces are left out.", "known_error": "It usually reads low, and it failed its check on films. For about 55 bulk oxide glasses at room temperature, it gave a median 0.8 of the measured value, and 0.65 to 1.1 for eight in ten. About a quarter of those were measured as diffusivities, which we multiplied by our own heat capacities. For 19 oxide and nitride films the median was 0.8 too, but that range was 0.5 to 1.6, and it predicted the changes between one laboratory's films no better than assuming none. In–Zn and In–Ga–Zn oxides read 0.45 to 0.75, and no oxide of Hf or Zr could be checked. Other temperatures are nearly unchecked, and the cold values can be much lower still, as Si₃N₄'s was at 100 K.", "at_300_k_w_per_m_k": 0.854, "along_x_y_and_z_at_300_k_w_per_m_k": [0.737, 0.894, 0.93], "by_temperature_w_per_m_k": {"100 K": 0.431, "150 K": 0.592, "200 K": 0.706, "250 K": 0.789, "300 K": 0.854, "400 K": 0.944, "500 K": 1.0, "600 K": 1.04}}, "dielectric_response": {"method": "Perturbation theory in r²SCAN+rVV10 by our DFT code, on a shifted 2×2×2 mesh, with the ions' part from the harmonic modes at Γ. One soft mode can dominate that part in a cell.", "known_error": "These weren't themselves checked against measurements. In 356 oxide cells both constants were a median 2% above those of a method in VASP, whose static constant erred by about 25% against measured oxides. That one was 1.6 to 1.8 times too high for five of nine films with much La or Zr, and only 0.4 to 0.6 of the four highest measured constants, those of Nb₂O₅, SrTa₂O₆, LaLuO₃ and a bismuth borate.", "electronic_dielectric_constant": 2.31, "static_dielectric_constant": 4.76, "mean_born_charges_e": {"Al": 2.82, "O": -1.59, "P": 3.46, "Si": 3.25}}, "run_times": ["r²SCAN+rVV10 relaxation, perturbation theory with a field and Allen–Feldman sums in our DFT code (99 atoms): 396 s on 16 vCPUs (AMD EPYC)."]}